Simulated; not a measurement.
{"material": "amorphous SiO₂/largely crystalline HfO₂ with an oxide layer of Y, at 3.6×10¹⁴ cations/cm²", "family": "thinner and thicker dipole layers between amorphous silica and largely crystalline hafnia", "design": {"dopant": "Y", "codopant": null, "share": 50, "cations": 4}, "added_cations_1e14_per_cm2": {"Y": 3.63}, "method": "Learned potentials made this structure. NEP89 quenched the two films, and PET-MAD relaxed them, and then, with every mass set to 25 u, melted the middle of the stack at 5000 K, held it at 3200 K for 4.5 ps, cooled it to 1400 K in 9 ps and then to 100 K, and relaxed it. r²SCAN at 500 eV (PAW, Γ point, dipole correction) then relaxed it for up to 12 steps, towards 0.12 eV/Å. Atoms tagged 0 stayed where the potentials put them, and those tagged 2 moved as one body. The undoped stacks' and crystalline oxides' values were calculated beforehand in the DFT code, with the same PAW files. A threshold shift is the vacuum step of a blank, which is the same stack with a layer of HfO₂, less this stack's. The blank's layer has as many cations as this one. What HSE06 adds to the blank is taken from a blank with eight. No cell was tested for whether bonds still join the silica to the hafnia.", "check_against_measurements": "At this dose the method failed its check. With La, Al and Y, mean shifts from the blank were 0.165 V off, where predicting no shift gives 0.166, though the three came out in the measured order. From the stack with no layer, which wasn't the check's zero, they were 0.05 V off. The measured values were interpolated or scaled from other doses, and the other elements and quantities are unchecked at this one. Measured with Y alone, in other stacks: −0.14 V for 0.1 nm of its oxide, and −0.22 V for 0.7 nm (Zheng et al., IEEE Transactions on Electron Devices, 2022).", "limits": "There is no silicon channel, gate metal or fixed charge, and the layer was put at the interface by hand. The potentials have no explicit long-range electrostatics. PET-MAD's energies favour large dipoles more than r²SCAN's do, so it probably exaggerates differences between layers. The slab's free faces can set its gap. The melt's height is fixed by an assumed volume for each oxide, which the added thickness mostly repeats.", "note": "This is one small glass. Its step scatters from glass to glass by 0.6 to 1.2 V, depending on the layer, so only the mean of many is a prediction. A state's shares are as the DFT code divides it among the atoms, and another division would give other shares.", "zero_of_the_shifts": "The blank only adds HfO₂ to HfO₂, which should shift nothing, yet its vacuum step lies 0.21 ± 0.05 V from that of the stack with no layer, for an unknown cause. So the zero of these shifts is unsure by about that much, and those from the blank were mostly more negative than the measured ones. This layer's mean shift is negative from the blank and positive from the stack with no layer, so the calculation doesn't show which way it moves a threshold.", "threshold_shift_of_all_cells_V": {"mean": -0.165, "standard_error": 0.071, "cells": 128, "mean_from_the_stack_with_no_layer": 0.048}, "r2SCAN": {"vacuum_step_hafnia_less_silica_eV": -0.906, "slab_gap_eV": 3.945, "highest_filled_state_shares": {"O": 0.94, "Si": 0.05, "Hf": 0.0, "Y": 0.01}, "lowest_empty_state_shares": {"O": 0.4, "Si": 0.0, "Hf": 0.6, "Y": 0.01}, "threshold_shift_V": -0.365, "largest_force_left_eV_per_angstrom": 0.049, "dopants": {"Y": {"effective_coordination_number": 5.28, "oxygen_bond_angstrom": 2.282, "share_of_its_oxygens_on_Si": 0.53, "share_of_its_oxygens_on_Hf": 0.63}}, "Si_O_Si_bridges": 43, "oxygens_on_one_Si": 10, "O_O_bonds": 0}, "structure_from_the_learned_potentials": {"cell_angstrom": [10.5, 10.5, 28.0], "elements": "O O Si Si O O O O O Si O O O Si Si Si O O Si O Si O O Si O Si O Si O O O O O O O Si Si O Si O Si Si Si O O O Si Si O Si O O O O Si O O Si O O O O O O Si O O O O O Si O Hf O O O O Hf Hf Hf O O O O O Hf O Hf O Hf O O O O Hf Hf O O Hf O O O Hf Hf Hf O O O O Hf O O Hf O O Hf Hf O O O O O O O O Hf O Hf O O O O Hf O O O Hf Hf O Hf O O Hf O O Y O Y O O Y Y O O", "tags": "0101110001010011111010110011101101100000001000010100000110111011010100112212122211112121211122221212111212221122211211221221111211121221222112121111111111", "positions_angstrom": [[4.548, 9.423, 6.414], [9.719, 3.624, 9.506], [1.286, 8.733, 9.023], [0.971, 0.926, 10.078], [3.5, 10.23, 14.916], [2.352, 1.508, 10.664], [8.358, 1.677, 8.584], [8.595, 7.397, 7.878], [8.01, 4.345, 7.689], [4.22, 6.83, 10.33], [7.079, 8.586, 5.924], [10.277, 1.198, 11.197], [4.397, 6.359, 8.801], [4.321, 5.8, 7.304], [3.699, 8.879, 12.163], [4.156, 0.559, 13.693], [8.921, 8.53, 10.318], [8.448, 3.98, 11.891], [9.486, 4.575, 10.8], [0.946, 1.65, 8.566], [9.347, 7.294, 9.335], [2.76, 8.645, 8.336], [6.214, 1.412, 9.914], [4.225, 3.256, 12.602], [8.089, 6.135, 5.698], [7.242, 4.876, 6.345], [7.339, 10.276, 11.594], [3.355, 2.524, 9.924], [2.364, 8.503, 12.98], [6.336, 0.711, 5.442], [3.904, 8.396, 10.628], [2.86, 6.2, 10.954], [6.229, 2.314, 7.482], [4.972, 9.215, 17.767], [0.405, 7.618, 15.349], [0.662, 1.818, 6.955], [0.393, 9.435, 6.348], [3.767, 2.085, 8.416], [6.037, 2.273, 5.884], [2.039, 2.406, 6.38], [8.977, 3.139, 8.153], [6.831, 1.205, 8.482], [9.937, 0.835, 12.771], [0.237, 0.528, 6.049], [6.647, 10.227, 7.861], [4.456, 2.57, 5.743], [3.451, 2.866, 6.999], [8.326, 9.085, 11.71], [1.895, 8.942, 5.906], [2.095, 4.812, 11.169], [9.952, 2.892, 6.87], [6.951, 3.549, 5.372], [3.434, 4.455, 7.281], [9.718, 8.455, 5.755], [8.378, 7.651, 6.29], [4.514, 2.784, 11.066], [2.524, 3.922, 9.887], [3.227, 8.516, 6.762], [0.561, 1.468, 13.78], [0.511, 4.839, 11.404], [3.53, 3.953, 15.247], [3.613, 6.975, 6.434], [5.996, 6.095, 13.84], [5.579, 6.505, 11.205], [6.135, 9.835, 6.364], [8.943, 5.982, 10.175], [0.512, 7.299, 9.2], [7.588, 7.859, 12.595], [0.296, 9.447, 7.961], [5.799, 5.492, 6.738], [6.047, 7.167, 12.647], [1.22, 9.81, 10.212], [1.518, 0.136, 21.098], [5.352, 8.89, 20.619], [9.106, 8.669, 17.952], [0.149, 0.139, 22.571], [2.074, 3.582, 18.953], [9.355, 1.885, 22.198], [1.517, 7.136, 21.097], [9.355, 8.884, 22.201], [2.443, 7.283, 19.011], [3.865, 1.384, 17.427], [5.685, 0.855, 14.079], [2.006, 9.114, 16.987], [5.398, 7.139, 22.577], [7.156, 5.249, 17.893], [8.209, 0.135, 22.626], [2.765, 5.411, 18.396], [2.63, 1.886, 20.814], [2.124, 1.884, 17.959], [8.959, 5.585, 17.423], [9.989, 1.238, 17.839], [0.15, 7.138, 22.571], [8.209, 3.636, 22.625], [4.102, 8.884, 22.202], [6.766, 7.136, 21.103], [6.559, 4.799, 16.045], [0.102, 5.391, 20.614], [4.69, 5.466, 15.53], [7.878, 1.886, 20.815], [5.69, 3.521, 13.151], [4.979, 8.304, 13.008], [2.254, 8.405, 14.996], [1.517, 3.636, 21.097], [0.1, 9.768, 17.536], [8.209, 7.135, 22.628], [5.398, 0.138, 22.575], [7.878, 5.387, 20.814], [0.851, 4.721, 14.364], [1.869, 3.15, 14.508], [7.88, 8.885, 20.815], [5.398, 3.638, 22.577], [4.102, 5.385, 22.203], [8.764, 6.299, 14.661], [9.252, 3.665, 15.459], [4.102, 1.884, 22.204], [9.546, 1.737, 15.553], [7.663, 1.569, 16.583], [0.103, 8.89, 20.614], [5.352, 5.39, 20.62], [6.773, 7.006, 18.857], [0.149, 3.637, 22.569], [2.957, 3.636, 22.625], [7.082, 9.086, 16.139], [10.003, 10.177, 15.702], [8.151, 1.772, 18.506], [7.228, 3.509, 18.883], [6.767, 0.135, 21.103], [4.545, 5.46, 17.553], [3.448, 2.049, 13.456], [3.57, 7.092, 15.377], [2.957, 0.135, 22.626], [3.216, 9.064, 18.602], [0.102, 1.89, 20.612], [2.631, 8.886, 20.811], [1.729, 0.085, 18.933], [9.354, 5.386, 22.199], [6.766, 3.636, 21.103], [5.351, 1.891, 20.619], [10.306, 5.602, 15.861], [7.055, 0.188, 18.916], [2.956, 7.135, 22.624], [7.1, 8.795, 18.096], [2.63, 5.386, 20.813], [2.867, 4.202, 12.534], [5.533, 0.395, 16.269], [9.561, 9.647, 12.771], [8.82, 8.426, 14.805], [1.175, 2.25, 16.197], [1.458, 5.478, 17.028], [6.828, 1.79, 11.883], [7.702, 4.541, 14.048], [8.627, 1.498, 13.531], [3.959, 10.469, 12.208]]}, "structure_after_r2SCAN": {"cell_angstrom": [10.5, 10.5, 28.0], "elements": "O O Si Si O O O O O Si O O O Si Si Si O O Si O Si O O Si O Si O Si O O O O O O O Si Si O Si O Si Si Si O O O Si Si O Si O O O O Si O O Si O O O O O O Si O O O O O Si O Hf O O O O Hf Hf Hf O O O O O Hf O Hf O Hf O O O O Hf Hf O O Hf O O O Hf Hf Hf O O O O Hf O O Hf O O Hf Hf O O O O O O O O Hf O Hf O O O O Hf O O O Hf Hf O Hf O O Hf O O Y O Y O O Y Y O O", "tags": "0101110001010011111010110011101101100000001000010100000110111011010100112212122211112121211122221212111212221122211211221221111211121221222112121111111111", "positions_angstrom": [[4.548, 9.423, 6.414], [9.767, 3.658, 9.46], [1.286, 8.733, 9.023], [1.023, 0.942, 10.055], [3.698, 10.272, 14.743], [2.376, 1.572, 10.661], [8.358, 1.677, 8.584], [8.595, 7.397, 7.878], [8.01, 4.345, 7.689], [4.291, 6.87, 10.307], [7.079, 8.586, 5.924], [10.298, 1.246, 11.108], [4.397, 6.359, 8.801], [4.321, 5.8, 7.304], [3.864, 8.977, 12.032], [4.296, 0.648, 13.532], [8.982, 8.593, 10.234], [8.532, 3.958, 11.832], [9.541, 4.604, 10.751], [0.946, 1.65, 8.566], [9.358, 7.305, 9.318], [2.76, 8.645, 8.336], [6.213, 1.414, 9.91], [4.318, 3.366, 12.513], [8.089, 6.135, 5.698], [7.242, 4.876, 6.345], [7.483, 10.368, 11.541], [3.37, 2.586, 9.905], [2.523, 8.589, 12.823], [6.336, 0.711, 5.442], [4.066, 8.456, 10.518], [2.899, 6.298, 10.929], [6.229, 2.314, 7.482], [5.207, 9.25, 17.537], [0.618, 7.658, 15.219], [0.662, 1.818, 6.955], [0.393, 9.435, 6.348], [3.767, 2.085, 8.416], [6.037, 2.273, 5.884], [2.039, 2.406, 6.38], [8.977, 3.139, 8.153], [6.831, 1.205, 8.482], [10.036, 0.876, 12.683], [0.237, 0.528, 6.049], [6.647, 10.227, 7.861], [4.456, 2.57, 5.743], [3.451, 2.866, 6.999], [8.438, 9.156, 11.635], [1.895, 8.942, 5.906], [2.141, 4.9, 11.117], [9.952, 2.892, 6.87], [6.951, 3.549, 5.372], [3.434, 4.455, 7.281], [9.718, 8.455, 5.755], [8.378, 7.651, 6.29], [4.57, 2.903, 10.978], [2.539, 3.986, 9.843], [3.227, 8.516, 6.762], [0.691, 1.54, 13.628], [0.555, 4.912, 11.346], [3.653, 3.974, 15.16], [3.613, 6.975, 6.434], [6.192, 6.197, 13.764], [5.651, 6.522, 11.168], [6.135, 9.835, 6.364], [8.941, 6.006, 10.17], [0.512, 7.299, 9.2], [7.72, 7.912, 12.484], [0.296, 9.447, 7.961], [5.799, 5.492, 6.738], [6.185, 7.244, 12.559], [1.28, 9.829, 10.199], [1.778, 0.185, 20.862], [5.613, 8.939, 20.383], [9.323, 8.661, 17.639], [0.41, 0.189, 22.335], [2.359, 3.628, 18.739], [9.616, 1.935, 21.962], [1.778, 7.185, 20.861], [9.616, 8.933, 21.965], [2.694, 7.335, 18.789], [4.123, 1.425, 17.221], [5.83, 0.982, 13.871], [2.251, 9.151, 16.79], [5.658, 7.188, 22.341], [7.298, 5.285, 17.72], [8.47, 0.185, 22.39], [3.029, 5.462, 18.207], [2.89, 1.935, 20.578], [2.395, 1.924, 17.771], [9.106, 5.597, 17.254], [10.157, 1.232, 17.667], [0.411, 7.188, 22.336], [8.47, 3.686, 22.389], [4.363, 8.934, 21.966], [7.027, 7.185, 20.867], [6.739, 4.763, 15.88], [0.363, 5.441, 20.378], [4.881, 5.455, 15.332], [8.138, 1.935, 20.579], [5.764, 3.675, 13.078], [5.146, 8.417, 12.888], [2.457, 8.42, 14.831], [1.778, 3.685, 20.861], [0.332, 9.784, 17.339], [8.47, 7.184, 22.392], [5.659, 0.187, 22.34], [8.139, 5.436, 20.578], [1.029, 4.812, 14.234], [1.995, 3.21, 14.38], [8.141, 8.934, 20.579], [5.659, 3.687, 22.341], [4.362, 5.434, 21.967], [8.969, 6.352, 14.53], [9.489, 3.7, 15.319], [4.363, 1.934, 21.968], [9.735, 1.772, 15.426], [7.84, 1.616, 16.395], [0.364, 8.939, 20.378], [5.612, 5.44, 20.384], [7.0, 7.078, 18.649], [0.41, 3.686, 22.334], [3.218, 3.686, 22.389], [7.283, 9.162, 15.916], [10.273, 10.223, 15.514], [8.345, 1.823, 18.305], [7.409, 3.548, 18.686], [7.028, 0.184, 20.868], [4.802, 5.557, 17.357], [3.566, 2.122, 13.333], [3.754, 7.082, 15.163], [3.218, 0.185, 22.39], [3.463, 9.11, 18.389], [0.363, 1.94, 20.376], [2.892, 8.935, 20.575], [1.975, 0.128, 18.712], [9.614, 5.435, 21.963], [7.027, 3.686, 20.867], [5.612, 1.94, 20.383], [10.512, 5.663, 15.746], [7.287, 0.22, 18.703], [3.217, 7.185, 22.388], [7.321, 8.848, 17.872], [2.89, 5.435, 20.577], [2.943, 4.283, 12.457], [5.758, 0.438, 16.051], [9.7, 9.687, 12.67], [9.037, 8.475, 14.686], [1.367, 2.276, 16.065], [1.674, 5.552, 16.89], [6.942, 1.869, 11.831], [7.897, 4.603, 13.965], [8.746, 1.512, 13.475], [4.108, 10.566, 12.044]]}, "run_times": ["melt and quench of 2 cells with the learned potential PET-MAD, 64 runs (154 atoms): 2,004 to 4,438 s each on 4 vCPUs (AMD EPYC, Intel Xeon).", "r²SCAN relaxation, 128 runs (154 atoms): 98 to 738 s each on 16 vCPUs (AMD EPYC, Intel Xeon).", "HSE06 single point, 4 runs (154 atoms): 364 to 607 s each on 16 vCPUs (AMD EPYC)."]}